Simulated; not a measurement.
{"formula": "Y2ScGe2", "space_group": "P4/mbm", "property": "electric field gradients and quadrupole couplings", "method": {"name": "r²SCAN", "program": "dft", "known_error": "In our tests on 74 crystals, none a known magnet or with a U, 83 quadrupole couplings lay typically 10% from the measured ones, but small ones can be far off, and in four salts with nearly degenerate d orbitals Fe's Mössbauer splittings were mostly 1.6 to 3 times too large."}, "notes": ["The gradients are for atoms at rest. Vzz is the tensor's principal value of largest size. A coupling is the size of eQVzz/h, for the isotope's tabulated quadrupole moment Q (Stone, IAEA, INDC(NDS)-0833, 2021).", "The gradients are those of the magnetic state, whose order, uneven filling of the orbitals or slight distortion can give a site a gradient or an asymmetry that the structure's symmetry forbids. Where it makes a site's atoms differ, the largest is given. An NQR line leaves out the hyperfine field of that order, which would split it."], "caution": "Some of these results are doubtful; see the notes after them.", "structure": {"cell": {"a": 7.336, "c": 4.261}, "sites": [["Y", "4g", 0.1737, 0.6737, 0], ["Sc", "2b", 0, 0, 0.5], ["Ge", "4h", 0.3724, 0.8724, 0.5]], "relaxed_in": "r²SCAN", "starting_structure": "a calculated one from the Alexandria database"}, "values": {"sites": {"Y": {"Vzz_1e21_V_per_m2": 2.25, "asymmetry": 0.07}, "Sc": {"Vzz_1e21_V_per_m2": 2.13, "asymmetry": 0.0, "Vzz_axis": "along c", "isotope": "45Sc", "quadrupole_coupling_size_MHz": 11.3, "highest_NQR_line_MHz": 2.43}, "Ge": {"Vzz_1e21_V_per_m2": 10.3, "asymmetry": 0.01, "isotope": "73Ge", "quadrupole_coupling_size_MHz": 49.0, "highest_NQR_line_MHz": 8.16}}}, "ground_state": {"method": "r²SCAN", "program": "dft", "energy_above_hull_meV_per_atom": 36, "magnetic_order": "ferromagnetic"}, "notes_on_the_results": {"notes": ["At Y and Ge, a coarser mesh of k-points may change the gradient by up to a quarter, or by 0.04 × 10²¹ V/m² where it is small.", "The remaining notes are on the crystal's structure and ground state.", "DFT often gives a metal weak moments that the real one lacks, so this one's may not be real."]}, "run_times": {"this_property": ["r²SCAN single point with electric field gradients, 2 runs (10 atoms, spin-polarised): 37 s (792 k-points) and 75 s (1,664 k-points) on 16 vCPUs (AMD EPYC)."]}}